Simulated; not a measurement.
{"formula": "VFe2Pt8", "space_group": "C2/m", "property": "plasma frequency and Fermi velocity", "method": {"name": "r²SCAN", "program": "The DFT code and BoltzTraP2 26.3.1", "known_error": "In our tests on 28 metals, its plasma frequencies missed the measured ones by 13% in the median and were mostly too high, most of all in the magnets Fe and FeSn, at 1.7 and 2.6 times the measured."}, "notes": ["The sums over the Fermi surface are at 300 K, without spin–orbit coupling. The plasma frequency is Drude's, unscreened. All electrons are taken to have one mean free path λ, which isn't calculated. Correlations that make electrons heavier are left out.", "These are the figures of the magnetic order that is given, and can change much with that order.", "The remaining notes are on the crystal's structure and ground state.", "r²SCAN puts the magnetic metals Cr, Fe and Co too low in energy beside many of their compounds, so one that has been made can seem unstable, most of all where that element is among its competing phases.", "r²SCAN can give a metal moments that are too large, or that the real one lacks, and can choose the wrong order."], "caution": "Some of these results are doubtful; see the notes after them.", "structure": {"cell": {"a": 13.947, "b": 3.906, "c": 6.194, "beta": 106.77}, "sites": [["V", "2a", 0, 0, 0], ["Fe", "4i", 0.2767, 0, 0.356], ["Pt", "4i", 0.0996, 0, 0.4517], ["Pt", "4i", 0.1813, 0, 0.9162], ["Pt", "4i", 0.3617, 0, 0.8111], ["Pt", "4i", 0.4543, 0, 0.2717]], "relaxed_in": "r²SCAN", "starting_structure": "a calculated one from the Alexandria database"}, "values": {"plasma_frequency_eV": 3.07, "rms_fermi_velocity_1e5_m_per_s": 2.67, "resistivity_times_mean_free_path_1e-16_ohm_m2": 16.1, "lowest_plasma_frequency_eV": 2.87, "highest_plasma_frequency_eV": 3.38, "resistivity_times_mean_free_path_along_best_axis_1e-16_ohm_m2": 12.3, "resistivity_times_mean_free_path_along_worst_axis_1e-16_ohm_m2": 19.7, "spin_polarisation_of_current_percent": 14}, "ground_state": {"method": "r²SCAN", "program": "dft", "energy_above_hull_meV_per_atom": 43, "magnetic_order": "ferrimagnetic"}, "notes_on_the_results": {"notes": ["The plasma frequency is 3.38 eV along b, 2.92 at 14° from the normal to the ab plane and 2.87 at 14° from a, with a root mean square of 3.07.", "The resistivity times λ is 12.3 × 10⁻¹⁶ Ω m² along b, 18.4 at 3° from c and 19.7 at 3° from the normal to the bc plane, with a harmonic mean of 16.1.", "The mean plasma frequency is 2.31 eV for the majority spin and 2.01 eV for the minority spin, which add in squares. In these sums the two spins have 0.29 and 0.45 states per eV and atom, with root-mean-square velocities of 3.21 and 2.24 × 10⁵ m/s. With one relaxation time, the current's spin polarisation is 14%, in favour of the majority spin.", "A check of the slopes at some points suggests that the interpolation makes the plasma frequency about 4% too low."]}, "run_times": {"this_property": ["r²SCAN single point with band energies, 37 runs (11 atoms, 600 k-points, spin-polarised): from 26 s (bands at 384 k-points) to 2.0 min (bands at 320 k-points) on 16 vCPUs, summing to 42 min.", "BoltzTraP2, band interpolation and Boltzmann transport, 4 runs (11 atoms, 18 bands): from 6 s (128 irreducible k-points) to 53 s (2,799 irreducible k-points) on 4 vCPUs (AMD EPYC), summing to 75 s.", "BoltzTraP2, band interpolation and Boltzmann transport (11 atoms, 18 bands, 7,676 irreducible k-points): 2.9 min on 32 vCPUs (AMD EPYC).", "Together these used 13 vCPU-hours."]}}